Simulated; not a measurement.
{"formula": "CaAu2F12", "space_group": "C2", "property": "dielectric response", "method": {"name": "r²SCAN perturbation theory for the field, and r²SCAN+rVV10 finite displacements for the vibrations, at 0 K", "program": "dft", "known_error": "In our tests against measurements, in r²SCAN, electronic permittivities under 5, in transition metals' compounds, were typically 10% off (4 crystals), and static ones under 20 were 4% off (85, mostly measured at room temperature)."}, "notes": ["The indices and the reflectance, at normal incidence, hold well below the gap and above the vibrations, and the polarisability is by Clausius and Mossotti's relation. A single permittivity is a mean over directions, and the single index and the reflectance follow from the mean electronic permittivity. The principal indices are listed lowest first, and the birefringence is their spread.", "Tensors have x along a and y in the plane of a and b, and a Born tensor is that of the atom at its site's listed position, with a row for each direction of the field. An element's sites are numbered in the structure's order.", "The listed frequencies are harmonic, at Γ and transverse, with each degenerate set given once. Stability away from Γ wasn't calculated.", "The static permittivity is for a cell that keeps its shape, so it leaves out any part from a piezoelectric strain.", "The values leave out spin–orbit coupling.", "The remaining notes are on the crystal's structure and ground state.", "In our tests on compounds of Rh, Ir, Pd, Pt or Au with oxygen or a halogen, the gap in r²SCAN+rVV10 was typically 30 to 50% narrower than HSE06's, which may itself be too wide."], "values": {"static_permittivity": 4.05, "electronic_permittivity": 2.63, "ionic_permittivity": 1.42, "refractive_index": 1.62, "principal_refractive_indices": [1.615, 1.619, 1.629], "birefringence": 0.014, "reflectance_below_the_gap": 0.056, "electronic_polarisability_Å3_per_formula_unit": 17.6, "static_permittivity_tensor": [[4.03, 0, 0], [0, 4.02, 0], [0, 0, 4.1]], "electronic_permittivity_tensor": [[2.61, 0, -0.02], [0, 2.62, 0], [-0.02, 0, 2.65]], "born_charges_e": [{"site": "Ca", "mean": 2.7, "tensor": [[2.57, 0, -0.04], [0, 2.53, 0], [0, 0, 3.01]]}, {"site": "Au", "mean": 2.95, "tensor": [[2.96, 0.04, -0.07], [-0.04, 2.94, -0.01], [0, -0.02, 2.95]]}, {"site": "F1", "mean": -0.96, "tensor": [[-0.86, 0.36, -0.49], [0.5, -0.95, 0.64], [-0.56, 0.52, -1.05]]}, {"site": "F2", "mean": -0.96, "tensor": [[-0.55, -0.31, -0.29], [-0.19, -1.28, -0.76], [-0.17, -0.75, -1.06]]}, {"site": "F3", "mean": -0.97, "tensor": [[-1.36, -0.25, 0.81], [-0.12, -0.51, 0.11], [0.74, 0.22, -1.04]]}, {"site": "F4", "mean": -0.46, "tensor": [[-0.73, 0.02, 0.32], [0.01, -0.25, 0], [0.3, 0, -0.4]]}, {"site": "F5", "mean": -0.48, "tensor": [[-0.39, -0.22, -0.13], [-0.22, -0.59, -0.27], [-0.16, -0.28, -0.46]]}, {"site": "F6", "mean": -0.48, "tensor": [[-0.36, 0.22, -0.13], [0.19, -0.62, 0.28], [-0.15, 0.28, -0.45]]}], "infrared_active_frequencies_cm-1": [45, 47, 69, 75, 84, 88, 102, 105, 132, 179, 180, 192, 207, 212, 214, 220, 220, 229, 230, 239, 245, 245, 259, 268, 286, 290, 292, 312, 315, 333, 552, 553, 557, 557, 569, 598, 656, 657, 657, 658, 658, 676], "permittivity_that_each_adds": [0.01, 0.0, 0.0, 0.11, 0.09, 0.05, 0.02, 0.0, 0.0, 0.11, 0.13, 0.03, 0.01, 0.02, 0.02, 0.01, 0.04, 0.0, 0.0, 0.0, 0.0, 0.0, 0.02, 0.0, 0.0, 0.01, 0.01, 0.08, 0.09, 0.11, 0.06, 0.05, 0.05, 0.04, 0.13, 0.0, 0.03, 0.0, 0.03, 0.0, 0.03, 0.0], "other_optical_frequencies_cm-1": [], "highest_polar_longitudinal_frequency_cm-1": 677}, "structure": {"cell": {"a": 5.104, "b": 8.717, "c": 9.591, "beta": 100.35}, "sites": [["Ca", "2a", 0, 0, 0], ["Au", "4c", 0.0849, 0.6629, 0.2642], ["F", "4c", 0.0921, 0.5033, 0.8614], ["F", "4c", 0.1221, 0.8126, 0.8616], ["F", "4c", 0.146, 0.1734, 0.8567], ["F", "4c", 0.1865, 0.6542, 0.6277], ["F", "4c", 0.2171, 0.0135, 0.6218], ["F", "4c", 0.2414, 0.32, 0.6213]], "relaxed_in": "r²SCAN+rVV10", "starting_structure": "a guess, made by putting other elements into another crystal's structure, and relaxing or resizing it with learned potentials"}, "ground_state": {"method": "r²SCAN+rVV10", "program": "dft", "energy_above_hull_meV_per_atom": 0, "magnetic_order": "none"}, "notes_on_the_results": {"notes": ["Light that passes straight through the layers has indices of 1.617 and 1.619, which differ by 0.002.", "For a field straight across the layers the static permittivity is 4.10. Of the 1.42 that the ions add to the mean permittivity, 0.13 comes from the vibration at 569 cm⁻¹ (kinetic energy 93% F), 0.13 from that at 180 cm⁻¹ (50% F and 47% Ca) and 0.11 from that at 179 cm⁻¹ (54% F and 44% Ca). The lowest vibration that adds 0.1 or more is at 75 cm⁻¹ (88% F and 11% Ca), and adds 0.11. The polar vibrations' mean frequency, weighted by what each adds and taken over inverse squares, is 157 cm⁻¹. That leaves out those under 75 cm⁻¹, which together add only 0.02.", "The lowest optical vibration's kinetic energy is 58% Au and 42% F, and the highest one's 85% F and 15% Au.", "The remaining notes are on the crystal's structure and ground state.", "The crystal's relaxation began in space group P1 with 15 atoms in the primitive cell, and ended within 0.03 Å of the higher symmetry of space group C2.", "An estimate puts this formula's other structure higher. It rests on a stored DFT result in the DFT code's r²SCAN, shifted by a fit to the scale of the DFT code's r²SCAN+rVV10. Only the shift depends on a structure that a learned potential relaxed."]}, "run_times": {"this_property": ["r²SCAN+rVV10 finite-difference Γ-point phonons with their ground state (15 atoms, 96 k-points): 15 min on 16 vCPUs (Intel Xeon).", "r²SCAN DFPT permittivity and Born charges with their ground state (15 atoms, 96 k-points, further k-points of its own for the field's response): 52 s on 16 vCPUs (Intel Xeon).", "Together these used 4.3 vCPU-hours."]}}